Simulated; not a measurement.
{"film": "amorphous ZrSiO₄", "guest": "Fe", "charge": "+2", "method": "Plane-wave PAW DFT in our DFT code, at Γ, in fixed periodic cells with one added atom of the guest. Many starts were proposed by a learned potential, and r²SCAN found every structure here, with a cutoff of 330 eV, coarse grids and a held total spin. Energies are single points at those structures, with a free spin and the program's search for lower electronic states, in r²SCAN, r²SCAN+rVV10 and PBEsol at 570 eV, and in HSE06 and DD-PBE0 at 510 eV. (The cutoffs are smooth, and the program's warnings quote their upper ends, 10% higher.) Another method may prefer another site, spin or path than r²SCAN's. DD-PBE0 is PBE0 with 1/ε∞ of exact exchange, here 0.3. A full shell with a wide gap was tested for a magnetic state only in r²SCAN. There is no spin–orbit coupling, and no thermal or zero-point term. A cell's highest filled and lowest empty Kohn–Sham levels are given where they lie at the guest, shifted for its images, which can put them outside the gap.", "cells": "The film is modelled by 6 periodic cells, with no surface, which were chosen from 8 for a low energy, a wide gap and few dangling bonds. First the learned potential PET-MAD-S 1.6 quenched them from the melt at a median rate of about 70 K/ps, with springs to keep hot anions from pairing. r²SCAN, in an earlier build of our DFT code, then aged each by keeping whichever of over 100 local disturbances lowered it, and r²SCAN+rVV10 relaxed it to zero stress. This record uses 2 of them.", "check_against_measurements": "This film and charge haven't been checked. In the method's main check, which it missed, singly charged ions' barriers in SiO₂ and As₂Se₃ were about a quarter too low. Six looser comparisons were from 56% too low to 31% too high, and four disputed or doubtful measurements were missed by factors of 2 to 9.", "known_errors": "Cells' barriers scatter by a median 21% of their mean. A missed chain leaves a barrier too high, and a missed site too low. Searched twice as hard from another seed, 11 barriers under 2.8 eV moved by a mean of 7% (37% at worst). Higher ones are usually too high: 11 moved by a mean of 12% (39% at worst), mostly downwards. The RPA, at r²SCAN's structures, differed from 113 full shells' barriers by a mean of 4%, and VASP's r²SCAN from 14 barriers by 1%. In cells four times as large, 9 barriers at charge +1 moved by a mean of 1.4%, and 3 other saddles weren't found again. Real films have rarer and deeper traps, and other defects, than a few small cells do.", "film_alone": {"atoms_in_a_cell": {"O": 72, "Si": 18, "Zr": 18}, "density_g_per_cm3": 3.84, "r²SCAN_permittivity_at_Γ_as_a_median_of_three_cells": {"static": 10.43, "optical": 3.29}, "gap_at_Γ_eV": {"r²SCAN": 4.34, "r²SCAN+rVV10": 4.32, "PBEsol": 3.81, "HSE06": 5.51, "DD-PBE0": 6.78}}, "definitions": "A cell's barrier is the highest top on the lowest chain of hops found that takes the guest from its lowest site to a site at least 10 Å away, and counts from the lowest site. The search, in r²SCAN, pulled the guest from the low sites in many directions, ran elastic bands between some of them, converged the saddles that mattered, and relaxed to both sides of each. The other methods were run only at the first site and r²SCAN's one or two highest tops, so they can miss their own highest. It's that atom's own barrier, with no field and no other defect. The charge is the whole cell's, and the barrier has no correction for its images. The film's strain energy is that of its atoms as they stand, with the guest taken away, over the untouched film. Its lasting change compares the last site with the first, each emptied and relaxed. Two of the film's atoms count as bonded up to 0.33 Å over their covalent radii's sum, unless both are Si, Ge, B or P and they share two or more N, O or C neighbours. A bond is listed as broken or made only if their distance also changes by over 0.5 Å, and a metal's contacts with metals, Si or Ge aren't listed.", "this_charge's_mean_energy_over_the_stablest_at_mid-gap_eV": {"r²SCAN": 0.0, "HSE06": 0.0}, "mean_barrier_eV": {"r²SCAN": 1.77, "r²SCAN+rVV10": 1.76, "PBEsol": 1.63, "HSE06": 1.78, "DD-PBE0": 1.81}, "methods_spread_percent_of_r²SCAN's": 10, "methods_agree_on_the_cells'_order": false, "rates": {"about": "log₁₀ of the rate a second of such a move, from each method's mean barrier, with an assumed prefactor of 10¹³ a second, no field, and the film and the charge unchanged. An error of 0.2 eV is 1.5 powers of ten at 400 °C.", "100 °C": {"r²SCAN": -10.9, "r²SCAN+rVV10": -10.8, "PBEsol": -9.0, "HSE06": -11.0, "DD-PBE0": -11.4, "r²SCAN's_slowest_and_fastest_cells": [-12.5, -9.4]}, "400 °C": {"r²SCAN": -0.3, "r²SCAN+rVV10": -0.2, "PBEsol": 0.8, "HSE06": -0.3, "DD-PBE0": -0.6, "r²SCAN's_slowest_and_fastest_cells": [-1.1, 0.6]}}, "by_cell": {"cell 1": {"search": "285 pulls and 15 bands met 92 sites and 20 converged saddles, in 9,356 force calls, of which the last 3,888 gained little or nothing.", "barrier_eV": {"r²SCAN": 1.66, "r²SCAN+rVV10": 1.69, "PBEsol": 1.85, "HSE06": 1.61, "DD-PBE0": 1.67}, "r²SCAN": {"lowest_site": {"film's_bonds_changed": {"broken": {"Zr–O": 1}, "made": {"Zr–O": 3}}, "neighbours_Å": "O 1.94, O 1.97, O 2.14, O 2.18, O 2.23", "guest's_Bader_charge_e": 1.43, "cell's_moment_μB": 4.0, "guest's_Hirshfeld_moment_μB": 3.57, "highest_filled_level": {"over_the_film's_valence_edge_eV": 1.98}, "lowest_empty_level": {"over_the_film's_valence_edge_eV": 3.52, "share_on_the_guest": 0.74}, "film's_strain_energy_eV": 2.12, "atoms_within_3.6_Å_of_the_guest_xyz": "O 0.51 1.43 1.21; O -0.20 -1.85 0.64; O 1.65 0.85 -1.06; O -0.40 -0.28 -2.13; O -2.08 0.16 0.78; Si 1.08 0.32 -2.49; Si 0.58 -3.00 -0.20; O 1.92 -2.30 -0.73; Zr 2.41 1.92 0.71; Zr -1.29 1.95 2.21; Zr -1.81 -1.72 2.09; Si -3.44 -0.09 -0.19; O -3.00 -1.18 -1.34; O -1.25 0.02 3.32; Zr -1.62 -1.91 -2.53"}, "highest_top": {"distance_from_the_lowest_site_Å": 7.6, "film's_bonds_changed_since_then": {"broken": {"Zr–O": 3}}, "neighbours_Å": "O 1.96, O 1.97, O 2.36", "guest's_Bader_charge_e": 1.44, "cell's_moment_μB": 4.0, "guest's_Hirshfeld_moment_μB": 3.67, "highest_filled_level": {"over_the_film's_valence_edge_eV": 0.55, "share_on_the_guest": 0.92}, "lowest_empty_level": {"over_the_film's_valence_edge_eV": 2.3, "share_on_the_guest": 0.84}, "film's_strain_energy_eV": 2.28, "atoms_within_3.6_Å_of_the_guest_xyz": "O 1.32 -0.95 1.09; O -1.85 0.62 0.21; O -0.41 0.44 2.28; Si 0.38 -1.01 2.48; Si -1.82 1.05 1.81; O 1.31 0.20 -2.53; O 0.07 2.87 0.15; O 2.34 1.99 -0.81; O 0.38 -2.47 -2.13; O -0.64 -2.23 2.38; Si 2.69 0.79 -1.93"}, "hops": [{"neighbours_at_the_top_Å": "O 1.96, O 2.02, O 2.05, O 2.15", "neighbours_there_Å": "O 2.12, O 2.13, O 2.13, O 2.20, O 2.24, O 2.50", "guest_moves_Å": 2.0, "film's_largest_move_Å": 0.6}, {"neighbours_at_the_top_Å": "O 2.01, O 2.03, O 2.10, O 2.19, O 2.32, O 2.54", "neighbours_there_Å": "O 1.90, O 1.95, O 2.10, O 2.20", "guest_moves_Å": 5.2, "film's_largest_move_Å": 0.9, "lesser_sites_passed": 3}, {"neighbours_at_the_top_Å": "O 1.96, O 1.97, O 2.36", "neighbours_there_Å": "O 1.95, O 2.09, O 2.15, O 2.26", "guest_moves_Å": 6.2, "film's_largest_move_Å": 0.8, "lesser_sites_passed": 5}], "film's_bonds_changed_at_the_end": {"broken": {"Zr–O": 1}, "made": {"Zr–O": 1}}, "lasting_change_in_the_film_eV": 0.0}}, "cell 2": {"search": "277 pulls and 9 bands met 84 sites and 18 converged saddles, in 7,624 force calls, of which the last 3,889 gained little or nothing.", "barrier_eV": {"r²SCAN": 1.88, "r²SCAN+rVV10": 1.84, "PBEsol": 1.41, "HSE06": 1.96, "DD-PBE0": 1.95}, "r²SCAN": {"lowest_site": {"film's_bonds_changed": {"broken": {"Zr–O": 1}}, "neighbours_Å": "O 1.88, O 1.97, O 2.00", "guest's_Bader_charge_e": 1.42, "cell's_moment_μB": 4.0, "guest's_Hirshfeld_moment_μB": 3.62, "highest_filled_level": {"over_the_film's_valence_edge_eV": 0.85, "share_on_the_guest": 0.93}, "lowest_empty_level": {"over_the_film's_valence_edge_eV": 2.58, "share_on_the_guest": 0.75}, "film's_strain_energy_eV": 2.2, "atoms_within_3.6_Å_of_the_guest_xyz": "O 0.71 1.26 1.20; O 0.00 -0.30 -1.94; O -1.08 -0.64 1.56; Si 1.10 0.63 -2.79; Zr -0.85 1.23 2.70; O 2.45 0.72 -1.99; O -1.54 2.81 1.29; Si -1.68 -2.00 2.28"}, "highest_top": {"distance_from_the_lowest_site_Å": 7.9, "film's_bonds_changed_since_then": {"broken": {"Zr–O": 2}, "made": {"Zr–O": 3}}, "neighbours_Å": "O 1.87, O 2.06, O 2.07, O 2.48, O 2.52", "guest's_Bader_charge_e": 1.43, "cell's_moment_μB": 4.0, "guest's_Hirshfeld_moment_μB": 3.58, "highest_filled_level": {"over_the_film's_valence_edge_eV": 0.88, "share_on_the_guest": 0.79}, "lowest_empty_level": {"over_the_film's_valence_edge_eV": 2.54, "share_on_the_guest": 0.82}, "film's_strain_energy_eV": 2.91}, "hops": [{"top_eV": 1.57, "neighbours_at_the_top_Å": "O 1.91, O 1.98", "next_site_eV": 0.78, "neighbours_there_Å": "O 1.90, O 1.92, O 1.98", "guest_moves_Å": 3.5, "film's_largest_move_Å": 0.5, "lesser_sites_passed": 2}, {"top_eV": 1.8, "neighbours_at_the_top_Å": "O 1.86, O 1.87, O 2.06", "next_site_eV": 1.18, "neighbours_there_Å": "O 1.98, O 2.01, O 2.03, O 2.05", "guest_moves_Å": 5.6, "film's_largest_move_Å": 0.4, "lesser_sites_passed": 5}, {"top_eV": 1.52, "neighbours_at_the_top_Å": "O 1.89, O 1.95, O 1.98, O 2.32", "next_site_eV": 1.03, "neighbours_there_Å": "O 2.01, O 2.04, O 2.12, O 2.13, O 2.18", "guest_moves_Å": 2.3, "film's_largest_move_Å": 0.5, "lesser_sites_passed": 1}, {"top_eV": 1.31, "top_is": "the highest point of a pull or a band, as no saddle converged", "neighbours_at_the_top_Å": "O 2.01, O 2.03, O 2.20, O 2.32, O 2.32", "next_site_eV": 0.75, "neighbours_there_Å": "O 1.96, O 2.01, O 2.10, O 2.16, O 2.22", "guest_moves_Å": 0.2, "film's_largest_move_Å": 0.6, "lesser_sites_passed": 2}, {"top_eV": 1.88, "neighbours_at_the_top_Å": "O 1.87, O 2.06, O 2.07, O 2.48, O 2.52", "next_site_eV": 0.84, "neighbours_there_Å": "O 1.86, O 1.90, O 1.97", "guest_moves_Å": 3.6, "film's_largest_move_Å": 0.6, "lesser_sites_passed": 1}, {"top_eV": 1.15, "neighbours_at_the_top_Å": "O 1.84, O 1.89, O 2.37", "next_site_eV": 1.05, "neighbours_there_Å": "O 1.88, O 1.93, O 2.08", "guest_moves_Å": 1.2, "film's_largest_move_Å": 0.5}], "film's_bonds_changed_at_the_end": {"broken": {"Zr–O": 3}, "made": {"Zr–O": 2}}, "lasting_change_in_the_film_eV": 0.22}}}, "run_times": ["further relaxations at one charge, in r²SCAN at the searches' cutoff, in our DFT code, 2 runs (109 atoms): 167 to 186 s each on one H100.", "a stretch of the search for hops, in r²SCAN at the searches' cutoff, in our DFT code, 2 runs (109 atoms): 2,862 to 3,374 s each on one H100.", "bands that could complete a lower chain, in r²SCAN at the searches' cutoff, in our DFT code, 2 runs (109 atoms): 49 to 133 s each on one H100.", "single points in r²SCAN, with the search for lower states, in our DFT code, 6 runs (108 to 109 atoms): 171 to 1,394 s each on 8 vCPUs (AMD EPYC 9755).", "single points in r²SCAN, then r²SCAN+rVV10, then PBEsol, with the search for lower states, in our DFT code, 6 runs (109 atoms): 426 to 710 s each on 8 vCPUs (AMD EPYC 9755).", "single points in HSE06, then DD-PBE0, with the search for lower states, in our DFT code, 6 runs (109 atoms): 38 to 52 s each on one H100.", "relaxations of the film with the guest taken out, in r²SCAN at the searches' cutoff, in our DFT code, 2 runs (108 atoms): 250 to 507 s each on 4 vCPUs (AMD EPYC 9755)."]}